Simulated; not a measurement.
{"formula": "MgHfCo2", "space_group": "P4/mmm", "property": "Bader charges", "method": {"name": "r²SCAN, with Bader's analysis of the density", "program": "our DFT code", "known_error": "In our tests on over 100 crystals, our DFT code's and VASP's mean charges of an element differed by 0.01 e in the median, and by about 0.3 e at most, in perchlorates, where our DFT code's match a calculation with all the electrons."}, "notes": ["A Bader charge is not an oxidation state: in a salt it's usually smaller, and in an alloy it also counts how the atoms share the space.", "Our own script averages the atoms' charges, and gives any maximum of the density on a bond between two like atoms of a non-metal or metalloid to those atoms.", "Electrons between the atoms, as in an electride, count as an atom's unless the density has a maximum there.", "The values leave out spin–orbit coupling.", "The remaining notes are on the crystal's structure and ground state.", "r²SCAN puts the magnetic metals Cr, Fe and Co too low in energy beside many of their compounds, so one that has been made can seem unstable, most of all where that element is among its competing phases.", "r²SCAN can give a metal moments that are too large, or that the real one lacks, and can choose the wrong order."], "caution": "The crystal's structure or ground state is in some doubt; see the notes after the results.", "structure": {"cell": {"a": 4.324, "c": 3.127}, "sites": [["Mg", "1a", 0, 0, 0], ["Hf", "1c", 0.5, 0.5, 0], ["Co", "2e", 0, 0.5, 0.5]], "relaxed_in": "r²SCAN", "starting_structure": "a calculated one from the Alexandria database"}, "values": {"mean_charges_e": {"Mg": 1.57, "Hf": 1.23, "Co": -1.4}, "mean_basin_volumes_Å3": {"Mg": 5.2, "Hf": 14.4, "Co": 19.4}}, "ground_state": {"method": "r²SCAN", "program": "our DFT code", "energy_above_hull_meV_per_atom": 118, "magnetic_order": "antiferromagnetic"}, "notes_on_the_results": {"notes": ["The remaining notes are on the crystal's structure and ground state.", "Another structure of this formula, one built by analogy with a form of MgHfRh₂, in space group Fm-3m, lies 40 meV per atom below the crystal.", "In its magnetic order, a distortion strains the crystal by up to 1.1%, which is averaged out in the structure that is given."]}, "run_times": {"this_property": ["Our DFT code, r²SCAN single point with Bader charges (8 atoms, 784 k-points, spin-polarised): 44 s on 16 vCPUs (Intel Xeon)."]}}